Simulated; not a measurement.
{"formula": "RhV3O9", "space_group": "C2/c", "property": "Seebeck coefficient against doping and temperature", "of": {"carriers": "electrons"}, "method": {"name": "Boltzmann equation at a constant relaxation time, on r²SCAN's bands with spin–orbit coupling", "program": "The DFT code and BoltzTraP2 26.3.1", "known_error": "In our tests on 18 doped crystals with gaps under 1 eV in r²SCAN, it missed 76 measured coefficients by 24 μV/K in the median, and nine in ten by under 100. Our checks add no k-points between the lines that a note describes, so a value can occasionally be off by several times what they show, above all where many bands cross near an edge, as in a supercell."}, "notes": ["Each mass is that of one parabolic band with as many electrons and the same conductivity or Seebeck coefficient. Those are of the electrons alone, and count the undoped crystal's own among them.", "The values without an axis are for grains of all orientations side by side. In so low a symmetry the axes are the conductivity's principal ones, which are found anew at each doping and temperature.", "While one sign of carrier conducts, the coefficient depends on how the relaxation time changes with energy, and not on its length. The second set of values has scattering in proportion to the density of states, which in doped crystals missed measurements by more, nearly always falling short, and sometimes had the wrong sign.", "Doping only moves the Fermi level in the static crystal's bands, which is crude at 10²¹ per cm³. Phonon drag and polarons are left out, and whether the crystal can be so doped or so heated isn't calculated."], "caution": "Some of these results are doubtful; see the notes after them.", "structure": {"cell": {"a": 13.935, "b": 6.967, "c": 9.969, "beta": 125.88}, "sites": [["Rh", "4c", 0.25, 0.25, 0], ["V", "4e", 0, 0.4777, 0.25], ["V", "8f", 0.1231, 0.101, 0.1824], ["O", "4a", 0, 0, 0], ["O", "8f", 0.075, 0.3292, 0.1974], ["O", "8f", 0.1002, 0.3889, 0.9119], ["O", "8f", 0.1611, 0.0361, 0.8431], ["O", "8f", 0.2353, 0.1239, 0.1666]], "relaxed_in": "r²SCAN", "starting_structure": "a calculated one from the Alexandria database"}, "values": {"net_doping_per_cm3": [1e+18, 1e+19, 1e+20, 1e+21], "seebeck_coefficient_microvolt_per_K": {"300 K": [-529, -333, -159, -77], "600 K": [-656, -460, -271, -122], "900 K": [-458, -512, -329, -151]}, "seebeck_coefficient_with_scattering_by_density_of_states_microvolt_per_K": {"300 K": [-467, -271, -94, -7], "600 K": [-564, -366, -176, -45], "900 K": [-515, -429, -240, -81]}, "seebeck_coefficient_by_axis_microvolt_per_K": {"best conducting": {"300 K": [-532, -336, -162, -77], "600 K": [-659, -462, -273, -122], "900 K": [-521, -517, -330, -149]}, "second": {"300 K": [-526, -331, -156, -77], "600 K": [-654, -457, -269, -120], "900 K": [-541, -515, -328, -151]}, "third": {"300 K": [-526, -331, -156, -79], "600 K": [-652, -457, -269, -122], "900 K": [-243, -492, -331, -155]}}, "conductivity_over_relaxation_time_1e18_per_ohm_m_s": {"300 K": [0.022, 0.21, 2.0, 14], "600 K": [0.017, 0.17, 1.6, 13], "900 K": [0.035, 0.14, 1.3, 11]}, "conductivity_over_relaxation_time_by_axis_1e18_per_ohm_m_s": {"best conducting": {"300 K": [0.033, 0.32, 3.1, 22], "600 K": [0.026, 0.26, 2.5, 20], "900 K": [0.051, 0.22, 2.1, 17]}, "second": {"300 K": [0.019, 0.19, 1.8, 13], "600 K": [0.015, 0.15, 1.4, 11], "900 K": [0.029, 0.12, 1.1, 9.6]}, "third": {"300 K": [0.013, 0.13, 1.2, 8.2], "600 K": [0.01, 0.1, 0.95, 7.4], "900 K": [0.026, 0.083, 0.77, 6.5]}}, "undoped_seebeck_coefficient_microvolt_per_K": {"600 K": -471, "900 K": -362}, "undoped_seebeck_coefficient_with_scattering_by_density_of_states_microvolt_per_K": {"600 K": -762, "900 K": -504}, "undoped_seebeck_coefficient_by_axis_microvolt_per_K": {"best conducting": {"600 K": -523, "900 K": -408}, "second": {"600 K": -211, "900 K": -158}, "third": {"600 K": -654, "900 K": -489}}, "undoped_conductivity_over_relaxation_time_1e18_per_ohm_m_s": {"600 K": 0.00084, "900 K": 0.029}, "undoped_conductivity_over_relaxation_time_by_axis_1e18_per_ohm_m_s": {"best conducting": {"600 K": 0.0012, "900 K": 0.041}, "second": {"600 K": 0.0007, "900 K": 0.023}, "third": {"600 K": 0.00066, "900 K": 0.023}}, "undoped_carriers_of_each_sign_per_cm3": {"600 K": 3.8e+16, "900 K": 1.7e+18}, "fermi_level_above_the_conduction_band_bottom_eV": {"300 K": [-0.09, -0.03, 0.05, 0.18], "600 K": [-0.26, -0.14, -0.01, 0.16], "900 K": [-0.39, -0.27, -0.09, 0.12]}, "conductivity_mass_in_electron_masses": {"300 K": [1.3, 1.3, 1.4, 2.0], "600 K": [1.7, 1.7, 1.7, 2.2], "900 K": [2.1, 2.1, 2.1, 2.5]}, "seebeck_mass_in_electron_masses": {"300 K": [1.3, 1.3, 1.4, 2.7], "600 K": [1.8, 1.8, 1.9, 2.3], "900 K": [2.0, 2.0, 2.0, 2.1]}, "highest_power_factor_over_relaxation_time_1e10_W_per_m_K2_s": {"300 K": 8.6, "600 K": 19, "900 K": 26}, "doping_at_that_power_factor_per_cm3": {"300 K": 9e+20, "600 K": 7e+20, "900 K": 8e+20}, "seebeck_coefficient_at_that_power_factor_microvolt_per_K": {"300 K": -81, "600 K": -140, "900 K": -171}, "with_a_coefficient_of_at_least_100_microvolt_per_K": {"highest_power_factor_over_relaxation_time_1e10_W_per_m_K2_s": {"300 K": 6.8}, "doping_at_that_power_factor_per_cm3": {"300 K": 4e+20}, "seebeck_coefficient_at_that_power_factor_microvolt_per_K": {"300 K": -100}}, "gap_of_these_bands_eV": 0.96}, "ground_state": {"method": "r²SCAN", "program": "dft", "energy_above_hull_meV_per_atom": 5, "magnetic_order": "none"}, "notes_on_the_results": {"notes": ["The undoped crystal's own electrons and holes change the coefficient by 10 μV/K or more up to 10¹⁹ per cm³ at 900 K, and the second set's often at heavier doping and lower temperature too. Those values hang on the gap, and on giving electrons and holes the same relaxation time. r²SCAN usually makes a gap too narrow. HSE06 gives these bands a gap of 2.19 eV.", "The bands have a gap of 0.96 eV, against a gap of 0.97 eV without spin–orbit coupling.", "Within 0.3 eV of their bottom, the conduction bands have minima at Γ (one valley).", "The sums count the calculated bands' states within 1.2 eV of the band edges, with BoltzTraP2's limit on the Fermi function's argument (fd._FD_XMAX) set to 60. For the second set, our script finds the mean squared velocity at each energy in bins of 0.005 meV, on up to eight randomly shifted k-meshes.", "BoltzTraP2 interpolated the bands from 467 k-points that symmetry leaves distinct, and misses further points near the edges by about 1 meV. The crystal's lattice planes lie up to 8.1 Å apart, so each k-point near a band edge was put on a line of 16 across the zone, at right angles to those planes. As a check, the sums were repeated with lines of half as many, and with a Fourier series that is smoother from one line to the next, each time with other random shifts. That changes the given tables of Seebeck coefficients and conductivities by 3% or less, with a coefficient's size taken as at least 86 μV/K and at most 500.", "The undoped values hang on the gap, and the coefficient above all on the assumption that electrons and holes have the same relaxation time. At 600 K they hold only for a perfect crystal, since a real one's defects can outnumber so few carriers. At 300 K so few carriers cross the gap that they aren't given.", "The highest power factor is sought among the dopings of 10¹⁷ to 10²¹ per cm³ that give the coefficient the carriers' own sign, and leave the Fermi level within 0.5 eV of the gap. At 300 K its coefficient is under 100 μV/K in size, so the carriers' own conduction of heat would leave a poor thermoelectric.", "The remaining notes are on the crystal's structure and ground state.", "In our tests on compounds of Rh, Ir, Pd, Pt or Au with oxygen or a halogen, so narrow a gap in r²SCAN was typically 45 to 65% narrower than HSE06's, which may itself be too wide."]}, "run_times": {"this_property": ["r²SCAN+SOC single point with band energies, 3 runs (26 atoms, 60 k-points): from 56 s (bands at 35 k-points) to 2.1 min (bands at 94 k-points) on 16 vCPUs (Intel Xeon), summing to 4.7 min.", "r²SCAN+SOC single point with band energies, 2 runs (26 atoms, 60 k-points): 3.3 min (bands at 143 k-points) and 3.8 min (bands at 142 k-points) on 16 vCPUs (Intel Xeon).", "BoltzTraP2, band interpolation and Boltzmann transport, 3 runs (26 atoms, 14 bands): from 8 s (239 irreducible k-points) to 10 s (467 irreducible k-points) on 4 vCPUs (AMD EPYC), summing to 27 s.", "BoltzTraP2, band interpolation and search for valleys (26 atoms, 14 bands, 188 irreducible k-points): 1 s on 4 vCPUs (AMD EPYC).", "Together these used 3.2 vCPU-hours."]}}